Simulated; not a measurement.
{"formula": "Mn2VBr6", "space_group": "C2/m", "property": "electric field gradients and quadrupole couplings", "method": {"name": "r²SCAN+U+rVV10 (U = 1.7 eV on Mn and 1 eV on V)", "program": "dft", "known_error": "In our tests on 74 crystals, none a known magnet or with a U, 83 quadrupole couplings lay typically 10% from the measured ones, but small ones can be far off, and in four salts with nearly degenerate d orbitals Fe's Mössbauer splittings were mostly 1.6 to 3 times too large."}, "notes": ["The gradients are for atoms at rest. Vzz is the tensor's principal value of largest size. A coupling is the size of eQVzz/h, for the isotope's tabulated quadrupole moment Q (Stone, IAEA, INDC(NDS)-0833, 2021). A site's number counts its element's sites in the structure's order.", "The gradients are those of the magnetic state, whose order, uneven filling of the orbitals or slight distortion can give a site a gradient or an asymmetry that the structure's symmetry forbids. Where it makes a site's atoms differ, the largest is given. An NQR line leaves out the hyperfine field of that order, which would split it.", "The remaining notes are on the crystal's structure and ground state.", "In our tests on five chlorides and bromides, the gap in r²SCAN with a U was up to 1.5 eV too narrow.", "r²SCAN+U+rVV10 can choose the wrong magnetic order, or give one to a crystal that really has none."], "values": {"sites": {"Mn": {"Vzz_1e21_V_per_m2": 0.3, "asymmetry": 0.1, "isotope": "55Mn", "quadrupole_coupling_size_MHz": 2.36, "highest_NQR_line_MHz": 0.707}, "V": {"Vzz_1e21_V_per_m2": 0.3, "asymmetry": 0.07, "isotope": "51V", "quadrupole_coupling_size_MHz": 0.38, "highest_NQR_line_MHz": 0.081}, "Br1": {"Vzz_1e21_V_per_m2": -2.85, "asymmetry": 0.39, "Vzz_axis": "at 66° to its shortest bond (to V)", "isotope": "79Br", "quadrupole_coupling_size_MHz": 21.2, "highest_NQR_line_MHz": 10.9}, "Br2": {"Vzz_1e21_V_per_m2": -3.07, "asymmetry": 0.12, "Vzz_axis": "at 57° to its shortest bond (to Mn)", "isotope": "79Br", "quadrupole_coupling_size_MHz": 22.9, "highest_NQR_line_MHz": 11.5}, "Br3": {"Vzz_1e21_V_per_m2": -3.5, "asymmetry": 0.79, "Vzz_axis": "at 59° to its shortest bond (to V)", "isotope": "79Br", "quadrupole_coupling_size_MHz": 26.1, "highest_NQR_line_MHz": 14.3}}}, "structure": {"cell": {"a": 16.67, "b": 3.842, "c": 7.657, "beta": 103.36}, "sites": [["Mn", "4i", 0.3343, 0, 0.6692], ["V", "2a", 0, 0, 0], ["Br", "4i", 0.1635, 0, 0.0841], ["Br", "4i", 0.1677, 0, 0.5782], ["Br", "4i", 0.4998, 0, 0.7603]], "relaxed_in": "r²SCAN+U+rVV10 (U = 1.7 eV on Mn and 1 eV on V)", "starting_structure": "a calculated one from the Alexandria database"}, "ground_state": {"method": "r²SCAN+U+rVV10", "program": "dft", "energy_above_hull_meV_per_atom": 0, "magnetic_order": "antiferromagnetic"}, "notes_on_the_results": {"notes": ["By Löwdin's projections, Br1's p orbital along the axis of Vzz holds 1.87 electrons, and the two across it 1.84 each on average; Br2's p orbital along the axis of Vzz holds 1.88 electrons, and the two across it 1.85 each on average; Br3's p orbital along the axis of Vzz holds 1.86 electrons, and the two across it 1.82 each on average. These counts move charge from anions to cations, so they compare only between sites with like neighbours, and to about 0.03 electron. In our tests an imbalance of under 0.2 electron followed the gradient poorly.", "The remaining notes are on the crystal's structure and ground state.", "In rougher runs, whose k-points may differ, another magnetic order lies only 1.9 meV per Mn or V atom above the one that is given, and has a gap in r²SCAN+U+rVV10 that is about 0.4 eV wider."]}, "run_times": {"this_property": ["r²SCAN+U+rVV10 single point with electric field gradients (18 atoms, 80 k-points, spin-polarised): 48 s on 16 vCPUs (Intel Xeon).", "r²SCAN+U+rVV10 single point (18 atoms, 80 k-points, spin-polarised): 44 s on 16 vCPUs (Intel Xeon).", "Together these used 25 vCPU-minutes."]}}